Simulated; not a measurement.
{"formula": "BaPt2SnAs", "space_group": "P2_1/m", "property": "Bader charges", "method": {"name": "r²SCAN, with Bader's analysis of the density", "program": "our DFT code", "known_error": "In our tests on over 100 crystals, our DFT code's and VASP's mean charges of an element differed by 0.01 e in the median, and by about 0.3 e at most, in perchlorates, where our DFT code's match a calculation with all the electrons."}, "notes": ["Sites are numbered by element in the order of the structure's list, and are given only where an element's atoms differ by 0.05 e or more.", "A Bader charge is not an oxidation state: in a salt it's usually smaller, and in an alloy it also counts how the atoms share the space.", "Our own script averages the atoms' charges, and gives any maximum of the density on a bond between two like atoms of a non-metal or metalloid to those atoms.", "Electrons between the atoms, as in an electride, count as an atom's unless the density has a maximum there.", "The values leave out spin–orbit coupling."], "structure": {"cell": {"a": 4.784, "b": 4.702, "c": 10.171, "beta": 92.2}, "sites": [["Ba", "2e", 0.2367, 0.25, 0.2645], ["Pt", "2e", 0.2591, 0.25, 0.6007], ["Pt", "2e", 0.8105, 0.25, 0.0035], ["Sn", "2e", 0.2979, 0.25, 0.8794], ["As", "2e", 0.7518, 0.25, 0.4998]], "relaxed_in": "r²SCAN", "starting_structure": "a calculated one from the Open Quantum Materials Database"}, "values": {"mean_charges_e": {"Ba": 1.33, "Pt": -0.89, "Sn": 0.55, "As": -0.1}, "charges_of_unlike_sites_e": {"Pt1": -0.76, "Pt2": -1.02}, "mean_basin_volumes_Å3": {"Ba": 24.5, "Pt": 24.5, "Sn": 21.4, "As": 19.3}}, "ground_state": {"method": "r²SCAN", "program": "our DFT code", "energy_above_hull_meV_per_atom": 53, "magnetic_order": "none"}, "run_times": {"this_property": ["Our DFT code, r²SCAN single point with Bader charges (10 atoms, 384 k-points): 15 s on 16 vCPUs (AMD EPYC)."]}}